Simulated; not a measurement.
{"formula": "YAu2Al", "space_group": "P6_3/mmc", "property": "plasma frequency and Fermi velocity", "method": {"name": "r²SCAN", "program": "The DFT code and BoltzTraP2 26.3.1", "known_error": "In our tests on 28 metals, its plasma frequencies missed the measured ones by 13% in the median and were mostly too high, most of all in the magnets Fe and FeSn, at 1.7 and 2.6 times the measured."}, "notes": ["BoltzTraP2 interpolated the bands from 108 irreducible k-points. The sums over the Fermi surface are at 300 K, without spin–orbit coupling. The plasma frequency is Drude's, unscreened. All electrons are taken to have one mean free path λ, which isn't calculated. Correlations that make electrons heavier are left out."], "values": {"plasma_frequency_eV": 4.67, "rms_fermi_velocity_1e5_m_per_s": 5.95, "resistivity_times_mean_free_path_1e-16_ohm_m2": 14.9, "lowest_plasma_frequency_eV": 3.8, "highest_plasma_frequency_eV": 5.04, "resistivity_times_mean_free_path_along_best_axis_1e-16_ohm_m2": 13.2, "resistivity_times_mean_free_path_along_worst_axis_1e-16_ohm_m2": 20.4}, "structure": {"cell": {"a": 4.5, "c": 9.151}, "sites": [["Y", "2c", "1/3", "2/3", 0.25], ["Au", "4f", "1/3", "2/3", 0.5834], ["Al", "2a", 0, 0, 0]], "relaxed_in": "r²SCAN", "starting_structure": "a calculated one from the Alexandria database"}, "ground_state": {"method": "r²SCAN", "program": "dft", "energy_above_hull_meV_per_atom": 16, "magnetic_order": "none"}, "notes_on_the_results": {"notes": ["The plasma frequency is 5.04 eV in the ab plane and 3.80 along c, with a root mean square of 4.67. On their own k-mesh, these sums have 0.47 states per eV and atom at the Fermi level.", "The resistivity times λ is 13.2 × 10⁻¹⁶ Ω m² in the ab plane and 20.4 along c, with a harmonic mean of 14.9."]}, "run_times": {"this_property": ["r²SCAN single point with band energies, 2 runs (8 atoms, 405 k-points): 13 s (bands at 42 k-points) and 19 s (bands at 108 k-points) on 4 vCPUs (AMD EPYC).", "r²SCAN single point with band energies (8 atoms, 405 k-points, bands at 320 k-points): 13 s on 16 vCPUs (AMD EPYC).", "BoltzTraP2, band interpolation and Boltzmann transport, 2 runs (8 atoms, 6 bands): 8 s (42 irreducible k-points) and 9 s (108 irreducible k-points) on 4 vCPUs (AMD EPYC).", "Together these used 6.7 vCPU-minutes."]}}